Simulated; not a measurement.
{"formula": "Cr2S3", "space_group": "R-3", "property": "band gap and magnetic moments under pressure", "method": {"name": "r²SCAN, from cells of slightly less and more volume with the shape and atoms relaxed, at 0 K", "program": "dft", "known_error": "In our tests of r²SCAN on nine mostly stiff crystals without moments, the gap's dE/d ln V was on average 1.0 eV from the measured one and its dE/dP 7 meV per GPa, though a soft crystal's error per GPa can be many times that, and those tests say nothing of a magnet's slopes."}, "notes": ["The remaining notes are on the crystal's structure and ground state.", "r²SCAN can choose the wrong magnetic order, or give one to a crystal that really has none."], "caution": "Some of these results are doubtful; see the notes after them.", "values": {"gap_slope_with_pressure_meV_per_GPa": -5.8, "gap_slope_with_log_volume_eV": 0.43, "least_direct_gap_slope_with_log_volume_eV": 0.02, "log_moment_slope_with_log_volume": 0.41, "hydrostatic_bulk_modulus_GPa": 73.0}, "structure": {"cell": {"a": 5.958, "c": 16.806}, "sites": [["Cr", "3a", 0, 0, 0], ["Cr", "3b", 0, 0, 0.5], ["Cr", "6c", 0, 0, 0.1735], ["S", "18f", 0.0058, 0.3247, 0.0867]], "relaxed_in": "r²SCAN", "starting_structure": "a calculated one from the Materials Project"}, "ground_state": {"method": "r²SCAN", "program": "dft", "energy_above_hull_meV_per_atom": 0, "band_gap_eV": 0.81, "magnetic_order": "ferrimagnetic", "kind_of_order_is_decided_in_this_method": false}, "notes_on_the_results": {"notes": ["With 2% less and more volume (steps of 0.02 in ln V), and the shape and atoms relaxed, in the same magnetic order, the pressure changes by +1.52 and −1.40 GPa, which is a bulk modulus of 73.0 GPa. Each 1% of volume changes a by 0.30% and c by 0.40%.", "The r²SCAN gap changes by −10 meV when squeezed and by +7 meV when stretched, so dE/d ln V is 0.43 eV and dE/dP is −5.8 meV per GPa.", "The least direct gap changes by −4 meV when squeezed and by −4 meV when stretched, so its dE/d ln V is 0.02 eV and its dE/dP is −0.2 meV per GPa. The two sides differ, so that slope is rough.", "The integral of the spin density's size, which is 1.26 μB per atom, changes by −0.84% when squeezed and by +0.82% when stretched, so d ln m/d ln V is 0.41.", "A slope of under 1 eV in the volume is within the method's error, so even its sign is unsure.", "The remaining notes are on the crystal's structure and ground state.", "The magnetic order is undecided, since the runs disagree on how the lowest states rank. Its opposed Cr moments are equal, as in an antiferromagnet, and it counts as ferrimagnetic only because no symmetry relates their sites.", "Against the structure on which the magnetic orders were first compared, the lowest one's relaxation strains the crystal by up to 1.0% and shifts atoms by up to 0.08 Å.", "Without a U, the gap in r²SCAN of a compound with moments on an open d shell can be several times too narrow."]}, "run_times": {"this_property": ["r²SCAN relaxation in a fixed cell, 5 runs (10 atoms, 245 k-points, spin-polarised): from 9 s (2 steps) to 14 s (4 steps) on 16 vCPUs (AMD EPYC), summing to 57 s.", "r²SCAN single point with band energies, 3 runs (10 atoms, 245 k-points, bands at 35 k-points, spin-polarised): 7 to 9 s each on 16 vCPUs (AMD EPYC), summing to 23 s.", "Together these used 21 vCPU-minutes."]}}